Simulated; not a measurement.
{"title": "A matched pair for the selective deposition of Ru: Ru(tmm)(CO)₃, with MeSH as the inhibitor, on TiN(100) and on Si₃N₄", "precursor": "Ru(tmm)(CO)₃ [tricarbonyl(trimethylenemethane)ruthenium]", "inhibitor": "MeSH [methanethiol]", "co-reactant": "H₂ [hydrogen]", "series": ["Selective deposition: Ru(tmm)(CO)₃ [tricarbonyl(trimethylenemethane)ruthenium], after each inhibitor, on two surfaces. The first is bare TiN(100), and the second is amorphous Si₃N₄ with 4.3 NH₂ and 4.3 NH per nm²"], "method": "Plane-wave PAW DFT, on periodic slabs. Learned potentials quenched any glass and proposed the poses and paths, and r²SCAN+rVV10 refined the lowest, so it gives the structures, bond lengths and charges. The other functionals' energies are single points on those structures, with hybrids only where the slab has a gap. A lower pose or path may exist, and only a few sorts of first reaction were searched. On a layer those were up to three sorts at what is left of the surface, and one attack on the inhibitor.", "known_errors": "Such calculations failed our test of whether they predict a measured selectivity. A kinetic rule, which we fixed beforehand, turned their energies into a call of growth on one surface, on the other, or with no selectivity. It was right for 22 of 50 published cases (44%), where always saying “no selectivity” is right for 25. Of the 25 selective cases it got 6 and had 3 backwards, and it called 9 of the other 25 selective. Where all the functionals agreed it was right for 19 of 38. On 24 further cases it got 11, as does that same guess. This tests the slabs, the energies and that rule together, and says nothing of any one energy's accuracy. The simpler comparisons of rates that are given here weren't tested themselves, and neither they nor the methods' agreement should be read as a forecast of whether or where a film grows. Each surface is one small, ideal patch, which is taken to stay as it is. A rate is that of the most reactive site that was found, however scarce, so a face with few such sites can seem as reactive as one with many. Steps, grain boundaries, dirt, later reactions, the precursor's decomposition in the gas and the growth of nuclei are left out, so a ratio of first steps' rates isn't a film's selectivity. This method's transition states missed our check against measurements: r²SCAN+rVV10 put 18 of 19, mostly of small molecules on silicon and metals, lower against the gas than experiments do, and was off by 0.38 eV on average (76% of their mean size, or 3.7 decades in a rate at 250 °C), and rev-vdW-DF2 by 0.30 eV (59%). A second check judged r²SCAN+rVV10's mean errors by pass marks that we fixed beforehand. Its measurements are mostly of small molecules, and its desorptions mostly of weakly bound ones, near 200 K. The 55 free-energy barriers to desorption from metals were 22% off, mostly too high, which passes, but is no better than guessing one value for all (rev-vdW-DF2 was 30% off, mostly too low, and misses). Without Au and Ag r²SCAN+rVV10's error is 32%, which would miss. The 31 on bare oxides and graphite were 18% off, which passes (rev-vdW-DF2 was 29% off, and misses). The 20 prefactors of desorption were 1.5 decades off, mostly too high, which only just passes, but is no better than guessing one value for all. The 16 free-energy barriers to a first reaction on metals were 26% off, mostly too low, which misses (rev-vdW-DF2 was 26% off, mostly too low, and misses). The 14 free-energy barriers to a layer's decomposition on metals were 51% off, mostly too high, which misses, and is no better than guessing one value for all (rev-vdW-DF2 was 50% off, and misses). The worst was four times too high, in a perfect layer that left its fragments no free site, and 3 more layers gave no value. The 10 chances that a precursor reacts at a collision were 4.2 decades off, too high in 8, which misses, and is no better than guessing one value for all (rev-vdW-DF2 was 4.0 decades off, too high in 8, and misses). About half of those references are our estimates from the dose that saturates a face, whereas the calculation is for its best site. The 12 chances that H₂ or CH₄ reacts at a collision with a metal were 1.6 decades off, too high in 12, which passes (rev-vdW-DF2 was 1.0 decades off, too high in 10, and passes). The 43 full layers' densities were 27% off, which misses. On metals the outcome was right for 42 of 43 molecules that react on heating, and 18 of 27 that leave whole, which misses. Another 5 of its slowest cases hadn't ended. No rate was checked for a precursor of Mo, Ru or Hf, on a native oxide, or for any precursor on a layer. The Si₃N₄ slab isn't in its lowest form. The values here count from the slab as it was prepared, unless they say otherwise.", "definitions": "Energies are electronic ones, in eV, with no zero-point term. A binding energy, a top and a reaction energy count from the surface and the molecule apart, and are negative where they lie lower. A reaction's top is its highest saddle, or what stands in for one, and its products may lie higher still. Its barrier is that top above the whole molecule's bound state, as it's given. No barrier was searched between that state and the gas or a path's start, so the desorption barrier is taken as the binding's size. A reaction's values are those of the site where its path was followed, and its product may lie lower at another. A table of the fastest reaction's rates takes each method's own fastest at each temperature. But on a layer each reaction's way in from the gas was followed too, and gives the top where it's the harder step. A layer's loss counts from the intact layer, with any co-reactant apart. It's that of one of the better-held molecules, so a weaker one may go sooner, and the last ones later. A method that has no value for it is given r²SCAN+rVV10's in the fates. Those and the uptakes are a freshly dosed layer's, before any co-reactant. A star marks what is bound to the surface, and ·H a molecule or ligand that has taken up a hydrogen.", "rates": {"about": "Rates are by transition-state theory, from each named method's energies on r²SCAN+rVV10's structures, with a value for each temperature. The spread is the range of the methods' logarithms. rev-vdW-DF2 and optB88-vdW are close kin, so their agreement shows little. Gases are ideal, with their translation, rigid rotation, symmetry number and spin. Calculated vibrations are r²SCAN+rVV10's harmonic ones, of the whole molecule and of the surface's light atoms that it engages. A small imaginary one counts as real, and any under 50 cm⁻¹ is raised to that. Estimated vibrations come from a rule of ours, which turns a gas's rigid motions into soft vibrations and is fitted to calculated ones, so their prefactors are only typical ones. On 919 calculated states, most of them outside that fit, it misses the free energy's thermal part by 12% on average (about 13-fold in a rate at 280 °C), and by far more with bulky ligands, so it's shifted to match a like calculated state where there is one. For a bulky precursor that is bonded or reacting on an insulator's layer, that shift instead comes from fits of ours to how tightly its structure is held, made on about 4,000 calculated states. With each face left out in turn, they miss those states' thermal part by 5% on average (about threefold in a rate at 250 °C). They're less sure in the most crowded states, and at a top that is no saddle. On a conductor's layer the same fits are used, and are less sure, since they were made on insulators. They're corrected there by half of their mean miss on the clean face, for that precursor or else for others. Every site is taken to cover 0.2 nm², to match the calculated one, to ignore its neighbours and to trap each molecule that strikes it while it's empty. Desorption follows from that by detailed balance. “At once” marks a constant over kT/h, about 10¹³ s⁻¹, where this theory fails and no spread is given. A reaction's rate is how fast an unreacted site is converted for good, if that were its only reaction. A product can fall back until its by-product leaves, or until a further step uses it up, which is assumed to take a second. Only the time that a site spends unreacted is counted, so a rate can exceed that step's. A layer's group that leaves as a molecule counts as lost only once it's in the gas. An H atom that splits off an arriving molecule on a metal is assumed not to return. The rate includes the wait for a molecule, so it can't exceed the collisions, and methods that all reach that limit may still differ on the barrier. Tunnelling, other conformers and a weakly bound molecule's free gliding are left out, so the spread isn't the whole error. These are single steps on an ideal face, and not rates of growth.", "celsius": [150, 250, 350], "pressures_Pa": {"precursor": 10, "inhibitor": 100, "co-reactant": 100}}, "surfaces": {"TiN(100)": {"is": "bare TiN(100)", "work_function_eV": {"r²SCAN+rVV10": 2.79}}, "Si₃N₄": {"is": "amorphous Si₃N₄ with 4.3 NH₂ and 4.3 NH per nm²", "note": "This is one patch of 1.2 nm² of one glass, whose sites differ from each other and from other patches'. Its top has tetrahedra that share an edge, which may be unusually reactive.", "slab's_band_edges_from_the_vacuum_eV": {"r²SCAN+rVV10": {"highest_filled": -4.53, "lowest_empty": -0.76}, "HSE06-D3(BJ)": {"highest_filled": -5.15, "lowest_empty": -0.75}}}}, "precursor_on_the_clean_surfaces": {"TiN(100)": {"cell": "1.16 nm², 104 atoms before the gas, 3×3 k-points and 540 eV", "whole_molecule": {"held_by": "2 bonds between its C and the face's Ti and 3 bonds between its O and the face's Ti", "shortest_distances_Å": {"its C to the face's Ti": 2.13, "its O to the face's Ti": 2.13}, "its_most_stretched_bond": "C–O, by 8%", "bader_charge_of_the_bound_molecule_e": -1.15, "binding_energy_eV": {"r²SCAN+rVV10": -1.53, "rev-vdW-DF2": -1.04, "optB88-vdW": -1.26, "spread": "0.49 eV (32%)"}, "vibrations": "calculated", "desorption": {"log10_prefactor_per_second_at_250_C": 19.3, "log10_rate_constant_per_second": {"r²SCAN+rVV10": [1.7, 7.4], "rev-vdW-DF2": [7.6, 9.9, 11.4], "optB88-vdW": [5.0, 7.8, 9.6]}}}, "fastest_reaction_by_r²SCAN+rVV10_at_250_C": {"equation": "Ru(tmm)(CO)₃ → Ru(tmm)(CO)₂* + CO*", "doubts": ["Some of these results are doubtful; see the notes after them."], "sort": "scission of its Ru–CO bond", "lengths_at_its_top_Å": {"Ru–C, parting": 2.74}, "bader_charge_of_the_gas's_atoms_at_its_end_e": -1.15, "barrier_eV": {"r²SCAN+rVV10": 0.76, "rev-vdW-DF2": 0.74, "optB88-vdW": 0.69, "spread": "0.07 eV (9%)"}, "top_eV": {"r²SCAN+rVV10": -0.77, "rev-vdW-DF2": -0.3, "optB88-vdW": -0.57, "spread": "0.47 eV (61%)"}, "reaction_energy_eV": {"r²SCAN+rVV10": -1.75, "rev-vdW-DF2": -1.32, "optB88-vdW": -1.57, "spread": "0.43 eV (25%)"}, "vibrations": "calculated", "log10_prefactor_per_second_at_250_C": 13.1, "notes_on_the_results": {"doubts": ["By r²SCAN+rVV10 at 250 °C its product mostly falls back, so its rate rests on the assumed further step, and would be higher if that is quicker, as when its parts move apart on the metal or one of them desorbs.", "Its reaction energy is that of a lower form of the product, to which no way was calculated."]}}, "other_reactions": [{"equation": "Ru(tmm)(CO)₃ → RuC₇H₆O₃*, with new covalent bonds", "r²SCAN+rVV10": {"reaction_energy_eV": -1.32}, "notes_on_the_results": {"doubts": ["At 250 °C its product mostly falls back."]}}, {"equation": "Ru(tmm)(CO)₃ → C₇H₅O₃Ru* + H*, by C–H scission, with the H going to the face's N", "r²SCAN+rVV10": {"top_eV": 0.39, "reaction_energy_eV": 0.11}, "notes_on_the_results": {"doubts": ["At 250 °C its product mostly falls back."]}}]}, "Si₃N₄": {"cell": "1.16 nm², 105 atoms before the gas, 1×1 k-points and 540 eV", "whole_molecule": {"held_by": "no bond or hydrogen bond, going by distances", "shortest_distances_Å": {"its H to the face's N": 2.42}, "bader_charge_of_the_bound_molecule_e": -0.03, "binding_energy_eV": {"r²SCAN+rVV10": -0.68, "rev-vdW-DF2": -0.58, "optB88-vdW": -0.78, "HSE06-D3(BJ)": -0.76, "ωB97M-V": -0.72, "spread": "0.20 eV (29%)"}, "vibrations": "calculated", "desorption": {"log10_prefactor_per_second_at_250_C": 17.0, "log10_rate_constant_per_second": {"r²SCAN+rVV10": [10.3, 11.6, 12.4], "rev-vdW-DF2": [11.5, 12.6, "at once"], "optB88-vdW": [9.1, 10.6, 11.7], "HSE06-D3(BJ)": [9.3, 10.8, 11.8], "ωB97M-V": [9.8, 11.2, 12.1], "spread": [2.4, 2.0, null]}}}, "fastest_reaction_by_r²SCAN+rVV10_at_250_C": {"equation": "Ru(tmm)(CO)₃ → Ru(tmm)(CO)₂* + CO", "sort": "loss of its CO to the gas", "lengths_at_its_top_Å": {"Ru–C, parting": 2.59, "Ru–N, forming": 2.79}, "barrier_eV": {"r²SCAN+rVV10": 1.6, "rev-vdW-DF2": 1.56, "optB88-vdW": 1.49, "HSE06-D3(BJ)": 1.6, "ωB97M-V": 1.57, "spread": "0.11 eV (7%)"}, "top_eV": {"r²SCAN+rVV10": 0.92, "rev-vdW-DF2": 0.98, "optB88-vdW": 0.71, "HSE06-D3(BJ)": 0.84, "ωB97M-V": 0.85, "spread": "0.27 eV (29%)"}, "reaction_energy_with_the_by_product_in_the_gas_eV": {"r²SCAN+rVV10": 0.4, "rev-vdW-DF2": 0.5, "optB88-vdW": 0.27, "HSE06-D3(BJ)": 0.17, "ωB97M-V": 0.06, "spread": "0.44 eV (110%)"}, "desorption_barrier_of_the_by_product_eV": {"r²SCAN+rVV10": 0.23, "rev-vdW-DF2": 0.2, "optB88-vdW": 0.27, "HSE06-D3(BJ)": 0.23, "ωB97M-V": 0.22, "spread": "0.07 eV (30%)"}, "vibrations": "calculated", "log10_prefactor_per_second_at_250_C": 13.0}, "other_reactions": [{"equation": "N–H* + Ru(tmm)(CO)₃ → N–Ru(CO)₃(tmm·H)*", "doubts": ["Some of these results are doubtful; see the notes after them."], "r²SCAN+rVV10": {"reaction_energy_eV": -0.41}, "notes_on_the_results": {"doubts": ["At 250 °C its product mostly falls back.", "Its saddle is very loose, or another motion's.", "Its reaction energy is that of a lower form of the product, to which no way was calculated."]}}, {"equation": "Ru(tmm)(CO)₃ → RuC₇H₆O₃(NH₂)*, with what it took from the face in brackets", "r²SCAN+rVV10": {"top_eV": 0.96, "reaction_energy_eV": -0.61}}]}}, "inhibitor_on_the_clean_surfaces": {"TiN(100)": {"cell": "1.16 nm², 104 atoms before the gas, 3×3 k-points and 510 eV", "whole_molecule": {"held_by": "1 bond between its S and the face's Ti", "shortest_distances_Å": {"its S to the face's Ti": 2.66}, "bader_charge_of_the_bound_molecule_e": -0.01, "binding_energy_eV": {"r²SCAN+rVV10": -0.8, "rev-vdW-DF2": -0.72, "optB88-vdW": -0.78, "spread": "0.08 eV (10%)"}, "vibrations": "calculated", "desorption": {"log10_prefactor_per_second_at_250_C": 16.1, "log10_rate_constant_per_second": {"r²SCAN+rVV10": [7.8, 9.4, 10.4], "rev-vdW-DF2": [8.8, 10.2, 11.1], "optB88-vdW": [8.0, 9.6, 10.6], "spread": [1.0, 0.8, 0.7]}}}, "fastest_reaction_by_r²SCAN+rVV10_at_250_C": {"equation": "MeSH → SMe* + H*, by S–H scission, with the H going to the face's N", "doubts": ["Some of these results are doubtful; see the notes after them."], "sort": "scission of its S–H bond at the face's N", "lengths_at_its_top_Å": {"S–H, parting": 1.54, "H–N, forming": 1.44}, "bader_charge_of_the_gas's_atoms_at_its_end_e": -0.24, "barrier_eV": {"r²SCAN+rVV10": 0.3, "rev-vdW-DF2": 0.33, "optB88-vdW": 0.37, "spread": "0.07 eV (23%)"}, "top_eV": {"r²SCAN+rVV10": -0.5, "rev-vdW-DF2": -0.39, "optB88-vdW": -0.41, "spread": "0.11 eV (22%)"}, "vibrations": "calculated and estimated", "log10_prefactor_per_second_at_250_C": 12.5, "notes_on_the_results": {"doubts": ["By r²SCAN+rVV10 at 250 °C its H could return within a second, so its rate holds only if that H is carried off."]}}, "other_reactions": [{"equation": "MeSH → SMe* + H*, by S–H scission, on the face's metal atoms"}, {"equation": "MeSH → CH₃S* + H*, by C–H scission, with the H going to the face's N", "r²SCAN+rVV10": {"top_eV": 0.43}, "notes_on_the_results": {"doubts": ["At 250 °C its product mostly falls back."]}}]}, "Si₃N₄": {"cell": "1.16 nm², 105 atoms before the gas, 1×1 k-points and 510 eV", "whole_molecule": {"held_by": "1 hydrogen bond between its H and the face's N and 1 hydrogen bond between its S and the face's H", "shortest_distances_Å": {"its H to the face's N": 1.98, "its S to the face's H": 2.46}, "bader_charge_of_the_bound_molecule_e": -0.04, "binding_energy_eV": {"r²SCAN+rVV10": -0.61, "rev-vdW-DF2": -0.58, "optB88-vdW": -0.67, "HSE06-D3(BJ)": -0.7, "ωB97M-V": -0.57, "spread": "0.13 eV (21%)"}, "vibrations": "calculated", "desorption": {"log10_prefactor_per_second_at_250_C": 16.0, "log10_rate_constant_per_second": {"r²SCAN+rVV10": [9.8, 11.0, 11.8], "rev-vdW-DF2": [10.3, 11.4, 12.1], "optB88-vdW": [9.2, 10.5, 11.3], "HSE06-D3(BJ)": [8.8, 10.2, 11.1], "ωB97M-V": [10.3, 11.4, 12.1], "spread": [1.5, 1.2, 1.0]}}}, "fastest_reaction_by_r²SCAN+rVV10_at_250_C": {"equation": "NH₂* + MeSH → SMe* + NH₃", "sort": "condensation of its S–H with the face's N–H group", "lengths_at_its_top_Å": {"S–H, parting": 2.28, "H–N, forming": 1.03, "Si–S, forming": 2.82}, "barrier_eV": {"r²SCAN+rVV10": 1.12, "rev-vdW-DF2": 1.03, "optB88-vdW": 1.09, "HSE06-D3(BJ)": 1.1, "ωB97M-V": 1.14, "spread": "0.11 eV (10%)"}, "top_eV": {"r²SCAN+rVV10": 0.5, "rev-vdW-DF2": 0.45, "optB88-vdW": 0.42, "HSE06-D3(BJ)": 0.39, "ωB97M-V": 0.56, "spread": "0.17 eV (34%)"}, "desorption_barrier_of_the_by_product_eV": {"r²SCAN+rVV10": 0.56, "rev-vdW-DF2": 0.53, "optB88-vdW": 0.58, "HSE06-D3(BJ)": 0.58, "ωB97M-V": 0.57, "spread": "0.05 eV (9%)"}, "vibrations": "calculated", "log10_prefactor_per_second_at_250_C": 11.8}, "other_reactions": [{"equation": "MeSH → SMe* + H*, by S–H scission, opening one of the face's Si–N bonds", "notes_on_the_results": {"doubts": ["At 250 °C its product mostly falls back."]}}]}}, "inhibitor_layers": {"TiN(100)": {"form": "a layer of CH₃S from MeSH, held by S–Ti bonds (MeSH → CH₃S* + ½ H₂)", "doubts": ["Some of these results are doubtful; see the notes after them."], "molecules_in_the_cell": 11, "molecules_per_nm2": 6.2, "height_Å": 4.0, "bonds_to_the_face": {"S–Ti": {"for_each_molecule": 1.9, "mean_Å": 2.56}}, "share_of_the_face_hidden_from_above": 0.94, "widest_opening_from_above_Å": 0.9, "widest_opening_with_one_missing_Å": 1.4, "energy_of_adding_the_first_eV": {"r²SCAN+rVV10": -1.33, "rev-vdW-DF2": -1.16, "optB88-vdW": -1.25, "spread": "0.17 eV (13%)"}, "loss_by_heat": {"equation": "CH₃S* → CH₃* + S*", "doubts": ["Some of these results are doubtful; see the notes after them."], "top_eV": {"r²SCAN+rVV10": 1.83, "rev-vdW-DF2": 1.8, "optB88-vdW": 1.75, "spread": "0.08 eV (4%)"}, "reaction_energy_eV": {"r²SCAN+rVV10": 0.93, "rev-vdW-DF2": 1.14, "optB88-vdW": 1.03, "spread": "0.21 eV (23%)"}, "vibrations": "calculated and estimated", "log10_rate_of_crossing_its_top_per_molecule_per_second": {"r²SCAN+rVV10": [-8.5, -4.5, -1.8], "rev-vdW-DF2": [-8.2, -4.3, -1.6], "optB88-vdW": [-7.6, -3.8, -1.2], "spread": [0.9, 0.7, 0.6]}, "notes_on_the_results": {"doubts": ["By r²SCAN+rVV10 at 250 °C its product mostly falls back, so its rate of crossing is an upper limit on its decomposing by this path.", "In CH₃S* → CH₃* + S* nothing was followed to the gas. Its products lie where the path ended, which may be far above their lowest places. So the molecule may decompose nearly as fast as it crosses that top."]}}, "loss_by_H₂": {"equation": "CH₃S* + H₂ → MeSH + H*", "doubts": ["Some of these results are doubtful; see the notes after them."], "top_eV": {"r²SCAN+rVV10": 0.83, "rev-vdW-DF2": 0.9, "optB88-vdW": 0.9, "spread": "0.07 eV (8%)"}, "note": "In r²SCAN+rVV10 its top is crossed far faster than this, and the rate is set by the escape of what leaves.", "reaction_energy_with_the_by_product_adsorbed_eV": {"r²SCAN+rVV10": 0.54, "rev-vdW-DF2": 0.65, "optB88-vdW": 0.6, "spread": "0.11 eV (20%)"}, "reaction_energy_with_the_by_product_in_the_gas_eV": {"r²SCAN+rVV10": 1.5, "rev-vdW-DF2": 1.53, "optB88-vdW": 1.6, "spread": "0.10 eV (7%)"}, "vibrations": "calculated", "log10_rate_per_molecule_per_second": {"r²SCAN+rVV10": [-9.5, -6.2, -3.9], "rev-vdW-DF2": [-9.8, -6.4, -4.2], "optB88-vdW": [-10.6, -7.0, -4.7], "spread": [1.1, 0.8, 0.8]}, "notes_on_the_results": {"doubts": ["The layer is crowded, in that its weakest molecule gains 0.7 eV less than a lone one in r²SCAN+rVV10. Any one molecule's loss can relieve that, so a fast loss may only thin the layer."]}}, "notes_on_the_results": {"doubts": ["The program warned of the cell with 1 molecule (density in vacuum).", "The program warned of the cell with 2 molecules (density in vacuum).", "The program warned of the cell with 4 molecules (density in vacuum).", "The program warned of the cell with 5 molecules (density in vacuum).", "The program warned of the cell with 6 molecules (density in vacuum).", "The program warned of the cell with 7 molecules (density in vacuum).", "The program warned of the cell with 9 molecules (density in vacuum).", "The program warned of the cell with 10 molecules (density in vacuum).", "The program warned of the cell with 11 molecules (density in vacuum).", "The program warned of the cell with 12 molecules (density in vacuum).", "The program warned of the layer with a hole (density in vacuum)."]}}, "Si₃N₄": {"form": "a layer of CH₃S from MeSH, held by S–Si bonds, in place of some of the face's NH₂ (MeSH + NH₂* → CH₃S* + NH₃)", "molecules_in_the_cell": 4, "molecules_per_nm2": 3.4, "height_Å": 2.1, "bonds_to_the_face": {"S–Si": {"for_each_molecule": 1.0, "mean_Å": 2.16}}, "share_of_the_face_hidden_from_above": 0.61, "widest_opening_from_above_Å": 3.7, "face's_protons_left_in_the_cell": {"N–H": 7}, "energy_of_adding_the_first_eV": {"r²SCAN+rVV10": -0.2, "rev-vdW-DF2": -0.24, "optB88-vdW": -0.26, "HSE06-D3(BJ)": -0.36, "ωB97M-V": -0.22, "spread": "0.16 eV (80%)"}, "notes_on_the_results": {"doubts": ["By r²SCAN+rVV10 this form wouldn't be taken up in 100 s at 100 Pa and then stay for a second, between 100 and 300 °C, so the layer may not form."]}}}, "precursor_on_a_full_layer": {"Si₃N₄": "It wasn't calculated, since this layer isn't shown to stay at any of these temperatures, by any of the methods."}, "precursor_on_a_layer_with_one_molecule_missing": {"TiN(100)": {"cell": "1.78 nm², with 210 atoms in the slab and its layer, 2×2 k-points and a cutoff of 540 eV", "not_searched": ["The clean face's reaction Ru(tmm)(CO)₃ → C₇H₅O₃Ru* + H*, by C–H scission, with the H going to the face's N wasn't searched here.", "The clean face's reaction Ru(tmm)(CO)₃ → RuC₇H₆O₃*, with new covalent bonds wasn't searched here."], "whole_molecule": {"held_by": "no bond or hydrogen bond, going by distances", "shortest_distances_Å": {"its O to the face's Ti": 2.53}, "height_of_its_Ru_above_the_undisturbed_layer's_highest_heavy_atom_Å": 2.1, "bader_charge_of_the_bound_molecule_e": -0.04, "binding_energy_eV": {"r²SCAN+rVV10": -0.35, "rev-vdW-DF2": -0.16, "optB88-vdW": -0.42, "spread": "0.26 eV (74%)"}, "vibrations": "estimated", "desorption": {"log10_rate_constant_per_second": {"r²SCAN+rVV10": ["at once", "at once", "at once"], "rev-vdW-DF2": ["at once", "at once", "at once"], "optB88-vdW": ["at once", "at once", "at once"]}}}, "fastest_reaction_by_r²SCAN+rVV10_at_250_C": {"equation": "[CH₃S]* + Ru(tmm)(CO)₃ → [CH₃S]Ru(tmm)(CO)₂* + CO, where the inhibitor's group is in square brackets", "doubts": ["Some of these results are doubtful; see the notes after them."], "sort": "an attack at a lone pair of the inhibitor's S", "lengths_at_its_top_Å": {"Ru–C, parting": 2.71, "Ru–S, forming": 3.2}, "barrier_eV": {"r²SCAN+rVV10": 1.85, "rev-vdW-DF2": 1.81, "optB88-vdW": 1.73, "spread": "0.12 eV (6%)"}, "top_eV": {"r²SCAN+rVV10": 1.5, "rev-vdW-DF2": 1.65, "optB88-vdW": 1.31, "spread": "0.34 eV (23%)"}, "reaction_energy_with_the_by_product_in_the_gas_eV": {"r²SCAN+rVV10": 1.24, "rev-vdW-DF2": 1.34, "optB88-vdW": 1.1, "spread": "0.24 eV (19%)"}, "desorption_barrier_of_the_by_product_eV": "The products lie under 0.1 eV higher apart than where the path ended, which may be a strained state.", "vibrations": "estimated", "log10_prefactor_per_second_at_250_C": 12.0, "notes_on_the_results": {"doubts": ["Its saddle wasn't followed down to the reactants and the products."]}}, "log10_rate_of_the_fastest_reaction_per_site_per_second": {"r²SCAN+rVV10": [-19.9, -16.4, -14.0], "rev-vdW-DF2": [-21.7, -17.9, -15.3], "optB88-vdW": [-17.7, -14.6, -12.5], "spread": [4.0, 3.3, 2.8]}, "other_reactions": [{"equation": "Ru(tmm)(CO)₃ → Ru(tmm)(CO)₂* + CO*", "doubts": ["Some of these results are doubtful; see the notes after them."], "r²SCAN+rVV10": {"reaction_energy_eV": 0.76}, "notes_on_the_results": {"doubts": ["Its saddle wasn't followed down to the reactants and the products.", "Other bonds changed too, or an inhibitor was pushed up, and the energies include that."]}}]}, "Si₃N₄": "It wasn't calculated, since this layer isn't shown to stay at any of these temperatures, by any of the methods."}, "comparison": {"about": "These are calculated steps on ideal slabs, and no forecast of whether or where a film grows, even where the methods agree. A rule that we built on such steps called 22 of 50 published cases of selective deposition rightly (44%), where always saying “no selectivity” gets 25. What follows comes from the same states as the rates above. The precursor's uptake is how often an empty site gains it for at least a second. Where the bound molecule stays that long, every collision is assumed to count, less any that a calculated saddle before that state turns back. Otherwise it's the collisions times the chance of its likeliest reaction that leaves its central atom there. It has a range where a product can fall back or carry that atom off, or where the whole molecule, if it ignored its neighbours, would fill most sites but leaves within a second, as the further step that uses that state up takes a second or no time. Where r²SCAN+rVV10 has a by-product leave within that second, its calculated exit is the further step, and gives no range. By our own criterion the inhibitor stays where a lone molecule takes the layer's form within 100 s at 100 Pa, and then can't return to the gas within a second. A form that loses an H to a metal, or an acidic one to a bare metallic nitride's N or a metal's adsorbed O (whose hop to the metal is assumed), stays instead unless it's over 0.2 eV uphill in free energy, with that H adsorbed or gone as H₂ at 0.1 Pa, and always where we lack the H's energy. The layer is then taken to be complete, unless heat removes one of its molecules, or takes one over the top of a scission on a metal (other than a β hydrogen's), within a second, which may only thin it, and the precursor then has no rate. Nor has it where a form that wouldn't last crosses such a top, or loses one of two fragments other than H, sooner than it returns to the gas. Otherwise, where no form stays the surface is taken to be clean, though a few molecules may still break there, and where only another form does, whose layer wasn't calculated, the precursor has no rate. A layer is full by our own cut-off on what a further molecule gains, and a missing molecule's site is as it was before the inhibitor came. Further bonds, cross-links and reactions of a molecule's leftover ligands are left out, and only a few sorts of loss were searched. A form that has given off a by-product is assumed not to return, though on a hydroxylated oxide it might, by taking a neighbouring OH's proton.", "the_inhibitor's_fate": {"TiN(100)": {"r²SCAN+rVV10": ["stays", "stays", "stays"], "rev-vdW-DF2": ["stays", "stays but may not fill its layer", "stays but may not fill its layer"], "optB88-vdW": ["stays", "stays", "stays"]}, "Si₃N₄": {"r²SCAN+rVV10": ["reacts too slowly to stay", "reacts too slowly to stay", "reacts too slowly to stay"], "rev-vdW-DF2": ["reacts too slowly to stay", "reacts too slowly to stay", "reacts too slowly to stay"], "optB88-vdW": ["reacts too slowly to stay", "reacts too slowly to stay", "reacts too slowly to stay"], "HSE06-D3(BJ)": ["reacts too slowly to stay", "reacts too slowly to stay", "reacts too slowly to stay"], "ωB97M-V": ["reacts too slowly to stay", "reacts too slowly to stay", "reacts too slowly to stay"]}}, "log10_of_the_precursor's_uptake_on_TiN(100)_over_that_on_Si₃N₄": {"without the inhibitor": {"r²SCAN+rVV10": ["9.8 to 14.6", "7.6 to 13.8", "4.3 to 12.1"], "rev-vdW-DF2": ["6.8 to 14.6", "3.6 to 12.0", "0.9 to 9.7"], "optB88-vdW": ["6.6 to 12.8", "3.6 to 11.2", "0.9 to 9.0"], "spread": [4.0, 3.4]}}, "at_250_C": {"the inhibitor": "By r²SCAN+rVV10, on TiN(100) the inhibitor stays, and on Si₃N₄ it reacts too slowly to stay. On TiN(100) the layer's form lasts only if the H that it loses is carried off.", "without the inhibitor": "By r²SCAN+rVV10, on TiN(100) the precursor is taken up by reacting (Ru(tmm)(CO)₃ → Ru(tmm)(CO)₂* + CO*), at about 10^3 s⁻¹, or at about 10^4 s⁻¹ if the product of another path (Ru(tmm)(CO)₃ → RuC₇H₆O₃*, with new covalent bonds), which can fall back, is used up at once. On Si₃N₄ the precursor is taken up by reacting (Ru(tmm)(CO)₃ → Ru(tmm)(CO)₂* + CO), at about 10^-10 s⁻¹, or at about 10^-5 s⁻¹ if the product of another path (N–H* + Ru(tmm)(CO)₃ → N–Ru(CO)₃(tmm·H)*), which can fall back, is used up at once. Its calculated uptake is at least tenfold faster on TiN(100) by all 3 methods."}}, "run_times": {"about": "Measured hours of all the calculations that this pair draws on, most of which other records share. A card is a GPU.", "programs": ["dft", "dft", "PET-MAD-S 1.6.0", "dft-python", "simple-dftd3 1.7"], "r²SCAN+rVV10": {"core_hours": 1513.72}, "rev-vdW-DF2": {"core_hours": 219.79}, "optB88-vdW": {"core_hours": 219.37}, "HSE06-D3(BJ)": {"core_hours": 13.65, "card_hours": 0.1}, "ωB97M-V": {"core_hours": 26.15, "card_hours": 0.18}, "searches, and other runs": {"core_hours": 744.42, "card_hours": 0.3}}}